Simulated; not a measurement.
{"formula": "Zr5Co2Rh", "space_group": "I4/mcm", "property": "optical response and colour of a metal", "method": {"name": "r²SCAN", "program": "dft", "known_error": "In our tests on 21 metals, its reflectance near 633 nm missed the measured one by 4 percentage points in the median, but by 19 to 28 in copper, TiN and AuAl₂, and in an earlier test by 38 in VN."}, "notes": ["The spectrum is that of independent particles, without local fields or spin–orbit coupling. The free electrons' damping isn't calculated, but taken as 0.1 eV. The transitions between bands are smeared by 0.1 eV, and their lifetimes, which would smooth peaks and dips, are left out.", "A reflectance is a flat surface's at normal incidence, and the colour is that of its mirror reflection in daylight. They and ε are means over polarisations. The film is free-standing and has that mean ε, and the sunlight is AM1.5G. The sphere is far smaller than the wavelength, and a value for a range is a mean over photon energy.", "The lowest plasmon is taken as the first energy at which ε₁ rises through zero with an ε₂ under 2, or under 5 if that zero is sharp. The strongest peak of energy loss can lie far higher. Over 8 eV ε₁ often grazes zero, so the plasmon can be many eV wide, and another zero could have counted. Its energy hasn't been tested against measurement.", "The remaining notes are on the crystal's structure and ground state.", "r²SCAN puts the magnetic metals Cr, Fe and Co too low in energy beside many of their compounds, so one that has been made can seem unstable, most of all where that element is among its competing phases."], "values": {"unscreened_plasma_energy_of_free_electrons_eV": 2.42, "polarisation_of_plasmon_and_onset": "none, as they are those of the mean ε", "lowest_plasmon_eV": 16.37, "interband_onset_eV": null, "reflectance_percent": {"450 nm": 54, "550 nm": 58, "633 nm": 59, "650 nm": 60}, "permittivity_at_633_nm": {"ε1": -3.5, "ε2": 25}, "interband_ε2": {"0.5 eV": 93, "0.75 eV": 71, "1 eV": 48, "1.25 eV": 43, "1.5 eV": 33, "2 eV": 25, "3 eV": 17, "5 eV": 9.0}, "plasmonic_quality_−ε1/ε2_at_633_nm": 0.14, "colour_CIELAB": {"L*": 81, "a*": 0, "b*": 3, "C*": 3}, "sunlight_absorbed_by_an_opaque_piece_percent": 37, "daylight_through_a_10_nm_film_percent": 19, "width_of_hyperbolic_range_eV": 0.0, "absorption_of_a_small_sphere_in_water_um2_per_um3": {"400 to 700 nm": 13, "700 to 1350 nm": 4.0}, "mean_interband_ε2_from_800_to_2500_nm": 55}, "structure": {"cell": {"a": 6.628, "c": 13.371}, "sites": [["Zr", "4c", 0, 0, 0], ["Zr", "16l", 0.1676, 0.6676, 0.1448], ["Co", "8h", 0.3694, 0.8694, 0], ["Rh", "4a", 0, 0, 0.25]], "relaxed_in": "r²SCAN", "starting_structure": "a calculated one from the Alexandria database"}, "ground_state": {"method": "r²SCAN", "program": "dft", "energy_above_hull_meV_per_atom": 73, "magnetic_order": "none"}, "notes_on_the_results": {"notes": ["With the transitions between bands, the lowest plasmon lies at 16.37 eV, where the mean ε₁ rises through zero and ε₂, with the free electrons' part, is 0.73.", "The mean ε₂ of the transitions between bands is already over 1 at 0.3 eV, the lowest energy that is looked at, so no onset is given. A clear window, in which it stays under 1 just above the plasmon, is looked for only where the plasmon lies under 5 eV.", "At 633 nm, depending on the polarisation, it reflects 62% across c and 54% along c, a contrast of 8 points.", "The absorption of a small sphere of it in water has no strong, clear peak between 0.5 and 5 eV, but rises to 58 μm² per μm³ by 5 eV. The sphere's plasmon needs ε₁ near −3.5 and a small ε₂.", "From 2.09 eV to 2.33 eV, ε₁ is negative for one polarisation and positive for another, and that is the widest of several such stretches. But to count as hyperbolic it has to be larger in size than ε₂ in both, and no such range is 0.05 eV wide. Within that stretch it comes nearest at 2.20 eV, where ε is −5.4 + 24i across c and 1.1 + 19i along c."]}, "run_times": {"this_property": ["r²SCAN single point with independent-particle optics (16 atoms, 200 k-points, 100-point k-mesh for the optics, 279 bands, k·p interpolation between the k-points): 4.2 min on 4 vCPUs (Intel Xeon)."]}}